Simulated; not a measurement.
{"material": "amorphous SiO₂/largely crystalline HfO₂ with an oxide layer of 75% Pr and 25% Sr", "family": "dipole layers between amorphous silica and largely crystalline hafnia", "design": {"dopant": "Sr", "codopant": "Pr", "share": 75}, "added_cations_1e14_per_cm2": {"Pr": 5.44, "Sr": 1.81}, "method": "Learned potentials made this structure. NEP89 quenched the two films, and PET-MAD relaxed them, and then, with every mass set to 25 u, melted the middle of the stack at 5000 K, held it at 3200 K for 4.5 ps, cooled it to 1400 K in 9 ps and then to 100 K, and relaxed it. r²SCAN in our DFT code at 500 eV (PAW, Γ point, dipole correction) then relaxed it for up to 12 steps, towards 0.12 eV/Å. Atoms tagged 0 stayed where the potentials put them, and those tagged 2 moved as one body. The undoped stacks' and crystalline oxides' values were calculated beforehand in our DFT code, with the same PAW files. A threshold shift is the vacuum step of a blank, which is the same stack with a layer of HfO₂, less this stack's. The learned potential is poor for open 4f shells, so it melted La in place of Pr, and only the DFT relaxation tells the two apart. There Pr is trivalent, with its 4f electrons held in the core, so their levels are left out of the gap.", "check_against_measurements": "This method missed its check: for six elements, differences between mean shifts were 0.32 V off, where 0.25 was allowed and predicting no change gives 0.44. That supports a large change's direction, and not its size. The other quantities are unchecked. No measured shift was compared for Pr. Measured with Sr alone, in other stacks: the most negative of five caps of unknown dose (Kirsch et al., Applied Physics Letters, 2008), whose shifts were 0.25 to 0.6 V in size (Sivasubramani et al., VLSI Symposium 2007).", "limits": "There is no silicon channel, gate metal or fixed charge, and the layer was put at the interface by hand. The potentials have no explicit long-range electrostatics. PET-MAD's energies favour large dipoles more than r²SCAN's do, so it probably exaggerates differences between layers. The slab's free faces can set its gap. The melt's height is fixed by an assumed volume for each oxide, which the added thickness mostly repeats.", "note": "This is one small glass. Its step scatters from glass to glass by 0.6 to 1.2 V, depending on the layer, so only the mean of many is a prediction. A state's shares are as our DFT code divides it among the atoms, and another division would give other shares.", "caution": "Some of these results are doubtful; see the notes after them.", "zero_of_the_shifts": "The blank only adds HfO₂ to HfO₂, which should shift nothing, yet its vacuum step lies 0.26 ± 0.05 V from that of the stack with no layer, for an unknown cause. So the zero of these shifts is unsure by about that much, and those from the blank were mostly more negative than the measured ones.", "threshold_shift_of_all_cells_V": {"mean": -0.801, "standard_error": 0.067, "cells": 128, "mean_from_the_stack_with_no_layer": -0.536}, "r2SCAN": {"vacuum_step_hafnia_less_silica_eV": -0.812, "slab_gap_eV": 4.373, "highest_filled_state_shares": {"O": 0.95, "Si": 0.0, "Hf": 0.04, "Pr": 0.01, "Sr": 0.0}, "lowest_empty_state_shares": {"O": 0.4, "Si": 0.0, "Hf": 0.59, "Pr": 0.0, "Sr": 0.0}, "threshold_shift_V": -0.814, "largest_force_left_eV_per_angstrom": 0.109, "dopants": {"Pr": {"effective_coordination_number": 5.45, "oxygen_bond_angstrom": 2.392, "share_of_its_oxygens_on_Si": 0.7, "share_of_its_oxygens_on_Hf": 0.5}, "Sr": {"effective_coordination_number": 6.44, "oxygen_bond_angstrom": 2.64, "share_of_its_oxygens_on_Si": 0.5, "share_of_its_oxygens_on_Hf": 0.69}}, "Si_O_Si_bridges": 37, "oxygens_on_one_Si": 22, "O_O_bonds": 0}, "structure_from_the_learned_potentials": {"cell_angstrom": [10.5, 10.5, 29.0], "elements": "O Si O O O O O O O O O O O Si Si Si O O Si Si O O O O Si Si O Si Si O Si O Si O O O O Si O Si Si O O O Si O O O O O Si O O O O O O O Si O Si O Si O O Si Si Si Si O O O O Hf O O O Hf O O O Hf O O Hf O O Hf Hf O O Hf O O O O Hf O O O O Hf Hf O Hf O Hf Hf O Hf O O O Hf O O Hf O O Hf O O O Hf Hf O Hf O O O O Hf Hf O O Hf O O O O O Hf O O Pr Pr Pr Pr O O Pr O O O Sr O Sr O O Pr O O O", "tags": "1001100011101111001100100000111001101100011111010110100111100001110011001211212221112211222111111221212222212112122211212211211122122112211122211111111111111111111", "positions_angstrom": [[6.179, 4.239, 16.488], [8.002, 7.991, 5.966], [7.133, 3.147, 7.336], [8.143, 6.324, 9.33], [4.53, 7.538, 13.416], [8.863, 3.274, 5.429], [6.727, 7.056, 5.579], [1.797, 2.548, 8.415], [9.906, 7.157, 12.208], [5.666, 5.027, 13.122], [1.117, 6.817, 10.362], [3.029, 1.208, 6.501], [0.896, 9.252, 11.545], [9.819, 8.072, 17.515], [8.259, 1.592, 13.685], [4.739, 4.078, 17.248], [7.755, 9.486, 5.304], [6.931, 1.698, 5.08], [5.207, 4.426, 11.599], [2.748, 0.876, 13.716], [6.109, 5.636, 7.712], [7.339, 0.576, 7.44], [0.169, 3.499, 10.296], [2.779, 5.827, 8.317], [5.842, 5.8, 6.124], [6.678, 1.872, 8.207], [9.803, 2.257, 7.884], [6.895, 0.259, 5.881], [3.101, 9.266, 9.11], [2.789, 10.444, 10.171], [5.851, 6.65, 13.676], [10.271, 7.116, 8.097], [10.006, 3.238, 6.566], [6.969, 7.187, 12.652], [6.134, 0.293, 11.178], [5.298, 10.439, 5.883], [6.132, 5.075, 10.416], [6.794, 1.71, 11.2], [10.113, 4.796, 7.012], [2.876, 5.554, 6.717], [8.895, 7.682, 8.755], [7.145, 2.193, 9.696], [8.27, 3.151, 14.261], [3.457, 7.912, 10.012], [0.066, 7.944, 11.015], [3.394, 7.918, 17.752], [8.03, 8.326, 7.55], [3.64, 4.508, 11.445], [1.516, 6.285, 6.132], [1.883, 8.472, 8.369], [1.412, 0.194, 11.022], [4.183, 9.732, 8.049], [8.183, 1.832, 12.043], [0.881, 2.665, 5.917], [4.234, 6.1, 5.994], [9.444, 8.553, 9.989], [10.344, 4.586, 19.655], [1.78, 1.132, 12.333], [2.234, 7.076, 9.217], [3.01, 3.944, 6.524], [10.464, 6.344, 6.673], [6.355, 4.455, 5.309], [4.367, 0.51, 7.087], [9.476, 0.707, 14.17], [0.394, 0.941, 10.024], [6.492, 6.195, 9.215], [2.219, 2.569, 6.836], [7.271, 3.165, 5.724], [0.343, 2.362, 9.176], [5.971, 7.624, 9.612], [9.401, 7.14, 5.667], [5.075, 1.674, 7.989], [1.817, 0.785, 17.643], [9.126, 10.006, 23.492], [0.645, 5.461, 16.11], [4.91, 4.323, 18.833], [5.626, 8.543, 22.099], [9.16, 6.252, 19.866], [2.126, 0.766, 21.912], [2.127, 3.291, 22.101], [7.377, 0.8, 23.868], [7.379, 5.87, 16.623], [2.256, 5.856, 19.046], [7.391, 7.209, 20.333], [7.375, 7.424, 22.389], [3.874, 6.05, 23.86], [6.066, 6.899, 18.066], [2.357, 2.222, 16.437], [2.126, 10.008, 23.494], [3.877, 8.858, 23.92], [9.124, 0.76, 21.91], [5.166, 8.798, 18.679], [6.775, 9.953, 19.483], [6.807, 1.047, 14.18], [0.533, 2.216, 20.204], [9.085, 1.353, 18.231], [8.964, 3.225, 19.038], [3.876, 0.8, 23.864], [2.126, 8.541, 22.102], [0.873, 7.758, 17.817], [5.627, 6.017, 21.907], [1.874, 4.026, 19.811], [3.876, 2.175, 22.393], [9.126, 3.286, 22.104], [5.626, 4.76, 23.489], [7.373, 3.61, 23.919], [3.875, 7.427, 22.391], [9.8, 4.111, 15.39], [7.375, 8.858, 23.916], [2.156, 8.028, 19.51], [8.744, 4.032, 17.174], [0.377, 3.607, 23.919], [7.629, 4.762, 19.534], [5.627, 10.009, 23.492], [9.128, 8.537, 22.101], [0.373, 6.048, 23.869], [8.577, 0.114, 19.762], [3.672, 4.936, 16.409], [9.13, 6.01, 21.908], [2.045, 0.757, 19.685], [2.12, 6.015, 21.91], [3.877, 3.61, 23.919], [2.009, 3.416, 17.998], [2.254, 6.257, 16.979], [0.376, 7.421, 22.394], [0.124, 4.674, 13.485], [5.838, 5.896, 19.8], [0.322, 7.254, 20.333], [0.377, 8.857, 23.92], [7.376, 6.051, 23.86], [0.519, 2.561, 15.759], [2.126, 4.759, 23.492], [7.375, 2.173, 22.394], [8.624, 5.827, 15.078], [3.387, 2.366, 20.224], [0.376, 2.172, 22.393], [5.626, 3.292, 22.098], [9.274, 9.289, 18.396], [7.664, 2.034, 20.197], [3.639, 9.909, 19.558], [5.629, 0.766, 21.912], [9.126, 4.758, 23.493], [0.374, 0.798, 23.864], [0.976, 9.67, 19.873], [5.408, 8.742, 11.534], [3.992, 8.913, 15.397], [10.166, 0.355, 16.302], [1.582, 3.742, 12.094], [3.125, 2.424, 14.192], [3.96, 10.407, 13.37], [0.205, 7.125, 14.393], [4.195, 7.32, 20.209], [6.125, 6.739, 15.268], [2.052, 0.322, 15.083], [5.429, 1.545, 19.234], [5.246, 9.845, 17.082], [8.448, 5.222, 12.156], [4.43, 2.491, 16.879], [5.778, 2.886, 11.85], [5.576, 2.794, 14.544], [8.891, 6.765, 17.843], [9.687, 8.52, 15.971], [2.265, 7.428, 15.304]]}, "structure_after_r2SCAN": {"cell_angstrom": [10.5, 10.5, 29.0], "elements": "O Si O O O O O O O O O O O Si Si Si O O Si Si O O O O Si Si O Si Si O Si O Si O O O O Si O Si Si O O O Si O O O O O Si O O O O O O O Si O Si O Si O O Si Si Si Si O O O O Hf O O O Hf O O O Hf O O Hf O O Hf Hf O O Hf O O O O Hf O O O O Hf Hf O Hf O Hf Hf O Hf O O O Hf O O Hf O O Hf O O O Hf Hf O Hf O O O O Hf Hf O O Hf O O O O O Hf O O Pr Pr Pr Pr O O Pr O O O Sr O Sr O O Pr O O O", "tags": "1001100011101111001100100000111001101100011111010110100111100001110011001211212221112211222111111221212222212112122211212211211122122112211122211111111111111111111", "positions_angstrom": [[6.102, 4.088, 16.339], [8.002, 7.991, 5.966], [7.133, 3.147, 7.336], [8.14, 6.323, 9.334], [4.495, 7.385, 13.324], [8.863, 3.274, 5.429], [6.727, 7.056, 5.579], [1.797, 2.548, 8.415], [9.828, 7.115, 12.121], [5.68, 4.913, 13.063], [1.106, 6.812, 10.333], [3.029, 1.208, 6.501], [0.878, 9.217, 11.513], [9.747, 7.92, 17.352], [8.17, 1.345, 13.588], [4.653, 3.904, 17.076], [7.755, 9.486, 5.304], [6.931, 1.698, 5.08], [5.205, 4.334, 11.546], [2.743, 0.711, 13.565], [6.109, 5.636, 7.712], [7.339, 0.576, 7.44], [0.192, 3.447, 10.319], [2.779, 5.827, 8.317], [5.842, 5.8, 6.124], [6.678, 1.872, 8.207], [9.803, 2.257, 7.884], [6.895, 0.259, 5.881], [3.087, 9.27, 9.087], [2.72, 10.466, 10.093], [5.843, 6.536, 13.591], [10.271, 7.116, 8.097], [10.006, 3.238, 6.566], [6.932, 7.107, 12.556], [5.99, 0.244, 10.937], [5.298, 10.439, 5.883], [6.129, 5.0, 10.369], [6.747, 1.597, 11.116], [10.113, 4.796, 7.012], [2.876, 5.554, 6.717], [8.895, 7.682, 8.755], [7.17, 2.206, 9.675], [8.184, 2.909, 14.162], [3.438, 7.939, 10.026], [0.045, 7.921, 10.983], [3.315, 7.724, 17.547], [8.03, 8.326, 7.55], [3.639, 4.401, 11.407], [1.516, 6.285, 6.132], [1.902, 8.447, 8.331], [1.343, 0.154, 10.947], [4.183, 9.732, 8.049], [8.139, 1.575, 11.95], [0.881, 2.665, 5.917], [4.234, 6.1, 5.994], [9.444, 8.576, 9.962], [10.254, 4.401, 19.464], [1.712, 1.074, 12.262], [2.241, 7.074, 9.216], [3.01, 3.944, 6.524], [10.464, 6.344, 6.673], [6.355, 4.455, 5.309], [4.367, 0.51, 7.087], [9.382, 0.465, 14.083], [0.324, 0.893, 9.956], [6.486, 6.166, 9.216], [2.219, 2.569, 6.836], [7.271, 3.165, 5.724], [0.339, 2.342, 9.168], [5.932, 7.576, 9.611], [9.401, 7.14, 5.667], [5.075, 1.674, 7.989], [1.7, 0.611, 17.472], [9.026, 9.807, 23.305], [0.528, 5.263, 16.005], [4.798, 4.15, 18.66], [5.526, 8.343, 21.912], [9.07, 6.06, 19.688], [2.026, 0.566, 21.725], [2.027, 3.091, 21.913], [7.276, 0.6, 23.681], [7.323, 5.701, 16.499], [2.153, 5.671, 18.86], [7.3, 7.015, 20.154], [7.275, 7.225, 22.201], [3.774, 5.851, 23.673], [5.982, 6.724, 17.904], [2.305, 2.033, 16.273], [2.026, 9.808, 23.306], [3.777, 8.659, 23.733], [9.024, 0.56, 21.722], [5.079, 8.616, 18.464], [6.692, 9.77, 19.28], [6.689, 0.831, 14.02], [0.429, 2.027, 20.022], [8.982, 1.187, 18.039], [8.868, 3.044, 18.869], [3.776, 0.601, 23.676], [2.026, 8.341, 21.914], [0.804, 7.607, 17.628], [5.527, 5.817, 21.72], [1.778, 3.847, 19.632], [3.776, 1.976, 22.206], [9.026, 3.086, 21.917], [5.526, 4.56, 23.302], [7.273, 3.41, 23.732], [3.774, 7.227, 22.203], [9.723, 3.907, 15.238], [7.275, 8.659, 23.728], [2.068, 7.841, 19.32], [8.672, 3.846, 17.008], [0.277, 3.408, 23.732], [7.525, 4.584, 19.316], [5.527, 9.809, 23.305], [9.028, 8.338, 21.914], [0.273, 5.849, 23.682], [8.479, -0.057, 19.581], [3.579, 4.734, 16.216], [9.029, 5.81, 21.721], [1.961, 0.559, 19.515], [2.02, 5.815, 21.723], [3.777, 3.41, 23.731], [1.944, 3.219, 17.83], [2.162, 6.06, 16.793], [0.276, 7.221, 22.207], [0.046, 4.566, 13.372], [5.734, 5.719, 19.623], [0.219, 7.067, 20.142], [0.277, 8.657, 23.733], [7.275, 5.852, 23.673], [0.495, 2.378, 15.536], [2.026, 4.559, 23.305], [7.275, 1.973, 22.207], [8.53, 5.622, 14.918], [3.3, 2.169, 20.047], [0.276, 1.973, 22.206], [5.526, 3.093, 21.911], [9.211, 9.142, 18.222], [7.565, 1.848, 20.015], [3.546, 9.727, 19.351], [5.529, 0.567, 21.724], [9.026, 4.558, 23.305], [0.274, 0.598, 23.677], [0.89, 9.48, 19.702], [5.38, 8.684, 11.53], [3.853, 8.725, 15.213], [10.118, 0.181, 16.21], [1.619, 3.581, 12.125], [3.162, 2.249, 14.024], [3.865, 10.172, 13.139], [0.051, 6.913, 14.297], [4.095, 7.13, 20.028], [6.091, 6.636, 15.18], [2.078, 0.148, 14.946], [5.334, 1.353, 19.032], [5.151, 9.671, 16.89], [8.457, 5.118, 11.968], [4.377, 2.313, 16.698], [5.779, 2.796, 11.803], [5.582, 2.692, 14.419], [8.828, 6.615, 17.682], [9.609, 8.379, 15.814], [2.152, 7.208, 15.112]]}, "notes_on_the_results": {"known_limit": "Where our DFT code holds a lanthanide's 4f shell in the core, it uses pslibrary's PAW files with an added f projector. That projector was set by agreement with VASP, so a repeat in VASP isn't wholly independent. "}, "run_times": ["melt and quench of 2 cells with the learned potential PET-MAD, 64 runs (163 atoms): 2,326 to 5,967 s each on 4 vCPUs (AMD EPYC, Intel Xeon).", "r²SCAN relaxation in our DFT code, 128 runs (163 atoms): 181 to 1,067 s each on 16 vCPUs (AMD EPYC, Intel Xeon).", "HSE06 single point in our DFT code, 4 runs (163 atoms): 485 to 1,467 s each on 16 vCPUs (AMD EPYC, Intel Xeon)."]}